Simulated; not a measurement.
{"formula": "Co5Ir", "space_group": "Cmmm", "property": "orbital make-up of the electronic states", "method": {"name": "r²SCAN, with Löwdin's projections of the states", "program": "our DFT code", "known_error": "In our tests on 61 crystals, our DFT code and VASP agreed within 0.05 eV on a centre and 1 point on a share nine times in ten, but another choice of orbitals often changes a share by 10 to 60% of itself, and typically moves a centre by 0.1 eV, or by 0.3 for an early metal's d and 0.7 for a metal's p."}, "notes": ["Our DFT code projects the states on free atoms' orbitals, made orthogonal by Löwdin's method, and our own script averages over energy, so counts and shares are approximate.", "A shell's centre is the mean energy of the middle 80% of its filled states, over all its element's atoms, and its marks are the means around their 10% and 90% points. Its count includes its share of the bonds, so a formally empty shell has one too.", "Energies are from the Fermi level, and states are counted down to −12 eV. A shell may have gaps between its marks, so its centre is a mean and needn't be a level. Weight in a distant band can pull a mark far out, and the centre too.", "Densities of states are of both spins, and are converged to about 5%, except beside narrow peaks and in dips. Those at the Fermi level are averaged over about 0.1 eV, so beside a steep edge they take in its tail.", "The rest of the states lies in shells that aren't named, such as most elements' outer s, or in no orbital, as between the atoms. Most metals' empty p shells aren't projected on, so their neighbours' counts and shares take in part of that weight.", "These states are calculated without spin–orbit coupling, which would split Ir 5d.", "The remaining notes are on the crystal's structure and ground state.", "r²SCAN puts the magnetic metals Cr, Fe and Co too low in energy beside many of their compounds, so one that has been made can seem unstable, most of all where that element is among its competing phases.", "The magnetic orders were compared without spin–orbit coupling, which is strong on Ir, and can change which is lowest.", "r²SCAN can give a metal moments that are too large, or that the real one lacks, and can choose the wrong order."], "structure": {"cell": {"a": 3.612, "b": 10.766, "c": 3.589}, "sites": [["Co", "2a", 0, 0, 0], ["Co", "4i", 0, 0.3292, 0], ["Co", "4j", 0, 0.1697, 0.5], ["Ir", "2c", 0.5, 0, 0.5]], "relaxed_in": "r²SCAN", "starting_structure": "a calculated one from the Alexandria database"}, "values": {"filled_shells": {"Co 3d": {"electrons_per_atom": 7.7, "centre_eV": -2.96, "lower_mark_eV": -5.2, "upper_mark_eV": -0.9}, "Ir 5d": {"electrons_per_atom": 8.1, "centre_eV": -3.56, "lower_mark_eV": -5.9, "upper_mark_eV": -1.0}}, "states_at_the_fermi_level_per_eV_per_atom": 0.77, "mean_states_per_eV_per_atom_in_ranges_from_the_fermi_level": {"−1.5 to 0 eV": 1.1, "−0.3 to 0 eV": 0.73, "0 to 0.3 eV": 0.84, "0 to 1.5 eV": 1.14}, "shares_at_the_fermi_level_percent": {"Co 3d": 73, "Ir 5d": 14, "the rest": 13}, "states_at_the_fermi_level_per_eV_per_atom_of_its_element": {"Co 3d": 0.68, "Ir 5d": 0.67}}, "ground_state": {"method": "r²SCAN", "program": "our DFT code", "energy_above_hull_meV_per_atom": 19, "magnetic_order": "ferromagnetic"}, "notes_on_the_results": {"notes": ["Within 1.5 eV of the Fermi level the density of states, per eV and atom and averaged over about 0.1 eV, is highest (1.69) at −1.15 eV. Within 1.5 eV of the Fermi level it is lowest (0.69) at −0.35 eV."]}, "run_times": {"this_property": ["Our DFT code, r²SCAN single point with density of states (6 atoms, 10×10×10 k-mesh, 6,498-point k-mesh for the density of states, spin-polarised): 50 s on 16 vCPUs (AMD EPYC)."]}}